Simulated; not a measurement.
{"formula": "SbF5", "space_group": "C2/c", "property": "refractive index and optical absorption", "method": {"name": "r²SCAN+rVV10 by independent particles, moved to HSE06's gap, without excitons, local fields, phonons or spin–orbit coupling", "program": "dft", "known_error": "In our tests on 54 crystals with direct gaps over 1.2 eV, it missed the refractive index measured below the gap by 3% on average, while Abbe numbers were about a quarter too high, and absorption near the edge was often only half the measured."}, "notes": ["Local fields would lower the index and the absorption most for light polarised perpendicular to its chains. If p, d or f levels of Sb form a band edge, spin–orbit coupling mixes them, which can brighten a weak or forbidden transition, though not one that parity forbids, and can shrink the spread between polarisations.", "The onsets rest on HSE06's gap, which is too narrow in such halides, and leave out excitons, which lower a real edge and so take back part of that error. In our tests on five, that gap lay from 1.5 eV under the measured edge of absorption to 0.3 above it.", "The remaining notes are on the crystal's structure and ground state.", "The gap of a halide in r²SCAN+rVV10 is typically 25 to 35% too narrow, by our tests."], "caution": "The crystal's structure or ground state is in some doubt; see the notes after the results.", "structure": {"cell": {"a": 9.496, "b": 4.891, "c": 7.557, "beta": 113.87}, "sites": [["Sb", "4a", 0, 0, 0], ["F", "4e", 0, 0.1543, 0.25], ["F", "8f", 0.0925, 0.314, 0.959], ["F", "8f", 0.1924, 0.1523, 0.6382]], "relaxed_in": "r²SCAN+rVV10", "starting_structure": "a calculated one from the Alexandria database"}, "values": {"refractive_index_at_long_wavelengths": 1.49, "electronic_permittivity": 2.22, "refractive_index_at_589_nm": 1.5, "refractive_index_at_589_nm_by_polarisation": {"along c": 1.48, "along b": 1.5, "perpendicular to the bc plane": 1.51}, "birefringence_at_long_wavelengths": 0.027, "birefringence_at_589_nm": 0.029, "abbe_number": 72, "onset_of_direct_absorption_at_1_per_μm_eV": 6.69, "onset_above_band_gap_eV": 0.38, "onset_of_direct_absorption_at_10_per_μm_eV": 7.12, "direct_absorption_at_589_nm_per_μm": 0, "efficiency_of_an_ideal_solar_cell_0.5_μm_thick_by_direct_absorption_percent": 0.0}, "ground_state": {"method": "r²SCAN+rVV10", "program": "dft", "energy_above_hull_meV_per_atom": 0, "magnetic_order": "none"}, "notes_on_the_results": {"notes": ["Every transition is moved up by 1.53 eV, which makes the least direct gap 6.44 eV, as in HSE06. The band gap in HSE06 is 6.31 eV, and without phonons nothing is absorbed between the two.", "The transition across r²SCAN+rVV10's least direct gap, at Γ, is forbidden or nearly so: its Kane energy 2|p|²/m is under 0.01 eV. The first transition at that point whose mean Kane energy is 1 eV or more lies 0.25 eV higher.", "Some polarisation reaches 1 per μm at 6.66 eV, and at 6.93 eV all of them do, a spread of 0.26 eV. The first polarisation lies perpendicular to the bc plane and the last along c, 89° apart.", "Up to 13 eV, the mean ε₂, smoothed, has peaks of 0.99 at 9.0 eV, 1.7 at 11.3 eV and 1.9 at 11.9 eV.", "The remaining notes are on the crystal's structure and ground state.", "The crystal's relaxation moved far from the starting structure."]}, "run_times": {"this_property": ["HSE06 single point with band energies (12 atoms, 30 k-points, bands at 4 k-points): 13 s on 16 vCPUs (AMD EPYC).", "r²SCAN+rVV10 single point with independent-particle optics, 2 runs (12 atoms, 108 k-points): 19 s (1 k-point for the optics, 23 empty bands) and 16 min (36 empty bands) on 4 vCPUs (AMD EPYC).", "Together these used 71 vCPU-minutes."]}}